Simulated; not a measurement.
{"formula": "Ho3CuSnS7", "space_group": "P6_3", "property": "orbital make-up of the electronic states", "method": {"name": "r²SCAN, with Löwdin's projections of the states", "program": "our DFT code", "known_error": "In our tests on 61 crystals, our DFT code and VASP agreed within 0.05 eV on a centre and 1 point on a share nine times in ten, but another choice of orbitals often changes a share by 10 to 60% of itself, and typically moves a centre by 0.1 eV, or by 0.3 for an early metal's d and 0.7 for a metal's p."}, "notes": ["Our DFT code projects the states on free atoms' orbitals, made orthogonal by Löwdin's method, and our own script averages over energy, so counts and shares are approximate.", "A shell's centre is the mean energy of the middle 80% of its filled states, over all its element's atoms, and its marks are the means around their 10% and 90% points. Its count includes its share of the bonds, so a formally empty shell has one too.", "Energies are from the valence-band top, and states are counted down to −12 eV, or −17 for Ho 5d, Sn 5s, Sn 5p and S 3p. A shell may have gaps between its marks, so its centre is a mean and needn't be a level. Weight in a distant band can pull a mark far out, and the centre too.", "The shares of the highest filled and the lowest empty state are means over any states that are degenerate with them. Those within 0.3 eV can differ, since a flatter band nearby can outweigh that state.", "The rest of the states lies in shells that aren't named, such as most elements' outer s, or in no orbital, as between the atoms. Most metals' empty p shells aren't projected on, so their neighbours' counts and shares take in part of that weight.", "The d shell of Ho is wide enough to take in part of the neighbours' states, so its weight in the filled states can be too high.", "These states are calculated without spin–orbit coupling, which would split Sn 5p.", "The remaining notes are on the crystal's structure and ground state.", "Ho is calculated as trivalent, with its 4f electrons held in the core, so their moment and levels are left out. Its PAW file is pslibrary's, regenerated with an added f projector that was set by agreement with VASP.", "r²SCAN puts Cu's and Ag's filled d levels too high, so such a compound's gap is typically 0.6 to 1.1 eV too narrow, and can close.", "The ground state's values with spin–orbit coupling are our DFT code's without it, plus the changes that VASP finds in r²SCAN, since our DFT code can't add it with our PAW files that hold 4f electrons in the core."], "values": {"filled_shells": {"Ho 5d": {"electrons_per_atom": 1.8, "centre_eV": null, "lower_mark_eV": null, "upper_mark_eV": -1.0}, "Cu 3d": {"electrons_per_atom": 9.7, "centre_eV": -1.74, "lower_mark_eV": -3.5, "upper_mark_eV": -0.4}, "Sn 5s": {"electrons_per_atom": 1.2, "centre_eV": -8.72, "lower_mark_eV": -13.8, "upper_mark_eV": -5.1}, "Sn 5p": {"electrons_per_atom": 1.9, "centre_eV": null, "lower_mark_eV": null, "upper_mark_eV": -2.2}, "S 3p": {"electrons_per_atom": 4.7, "centre_eV": -2.71, "lower_mark_eV": -4.7, "upper_mark_eV": -0.9}}, "shares_within_0.3_eV_of_the_valence_band_top_percent": {"S 3p": 56, "Cu 3d": 33, "Ho 5d": 8, "the rest": 2}, "shares_within_0.3_eV_of_the_conduction_band_bottom_percent": {"S 3p": 36, "Sn 5s": 29, "Ho 5d": 20, "Sn 5p": 3, "Cu 3d": 1, "the rest": 11}, "shares_of_the_highest_filled_state_percent": {"S 3p": 65, "Cu 3d": 28, "Ho 5d": 4, "the rest": 2}, "shares_of_the_lowest_empty_state_percent": {"S 3p": 31, "Sn 5s": 30, "Ho 5d": 21, "Sn 5p": 4, "the rest": 14}}, "structure": {"cell": {"a": 9.67, "c": 6.24}, "sites": [["Ho", "6c", 0.1542, 0.3603, 0], ["Cu", "2a", 0, 0, 0.1189], ["Sn", "2b", "1/3", "2/3", 0.4354], ["S", "2b", "1/3", "2/3", 0.8172], ["S", "6c", 0.082, 0.5599, 0.2533], ["S", "6c", 0.1178, 0.2621, 0.5842]], "relaxed_in": "r²SCAN", "starting_structure": "a calculated one from the Materials Project"}, "ground_state": {"method": "r²SCAN", "program": "our DFT code", "energy_above_hull_meV_per_atom": 21, "magnetic_order_without_4f_moments": "none"}, "notes_on_the_results": {"notes": ["Part of Ho 5d lies far down, among the s bands, which pull its lower mark down to −12.3 eV, and can pull its centre too, which comes out at −3.87 eV, so neither is given as a value.", "Part of Sn 5p lies far down, among the s bands, which pull its lower mark down to −12.8 eV, and can pull its centre too, which comes out at −6.39 eV, so neither is given as a value."]}, "run_times": {"this_property": ["Our DFT code, r²SCAN single point with density of states (24 atoms, 36 k-points, 441-point k-mesh for the density of states): 47 s on 16 vCPUs (AMD EPYC)."]}}